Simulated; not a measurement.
{"formula": "GdPt", "space_group": "Pnma", "property": "relaxed structure and ground state", "method": {"name": "PBE+D3", "program": "dft", "in_general": "The crystal is relaxed with density functional theory in a plane-wave PAW code, using PBE+D3, with spin. That is PBE, a GGA functional, with the D3(BJ) correction for dispersion forces. DFT starts from a learned potential's guess (PET-MAD or PET-OMat) where that lies near the starting structure, and from the starting structure too where the guess goes far. A few collinear magnetic orders are tried wherever a moment survives, and the relaxation keeps the starting symmetry unless such an order lowers it. All this is at 0 K, for perfectly ordered crystals, without zero-point energy, spin–orbit coupling or a Hubbard U."}, "structure": {"cell": {"a": 6.993, "b": 4.517, "c": 5.564}, "sites": [["Gd", "4c", 0.182, 0.25, 0.1426], ["Pt", "4c", 0.0438, 0.25, 0.6574]], "relaxed_in": "PBE+D3", "starting_structure": "a measured one from the Crystallography Open Database", "before_relaxation": {"space_group": "Pnma", "cell": {"a": 7.164, "b": 4.458, "c": 5.574}, "sites": [["Gd", "4c", 0.185, 0.25, 0.144], ["Pt", "4c", 0.04, 0.25, 0.653]]}}, "values": {"volume_Å3_per_atom": 21.97, "density_g_per_cm3": 13.31, "formation_energy_eV_per_atom": -1.189, "band_gap_eV": 0.0, "magnetic_order": "antiferromagnetic", "net_spin_moment_μB_per_formula_unit": 0.0, "largest_atomic_spin_moment_μB": 6.95}, "measured": ["Measured at an unlisted temperature: a = 7.164 Å, b = 4.458 Å and c = 5.574 Å (Acta Crystallographica 14, 946, 1961; COD 2310168). The relaxed volume is 1.3% smaller. In the measured cell, the relaxed fractional coordinates put every atom within 0.04 Å of its measured place."], "notes_on_the_results": {"notes": ["Relaxed GdPt: space group Pnma, 8 atoms in the primitive cell, 21.97 Å³ per atom, 13.31 g/cm³", "Neighbours: Gd has 7 Pt at 2.87 to 3.03 Å and 8 Gd (2 at 3.70, 4 at 3.71 and 2 at 3.75 Å). Pt has 7 Gd at 2.87 to 3.03 Å and 2 Pt at 2.92 Å.", "Formation energy: −1.189 eV per atom, from hcp Gd (space group P6_3/mmc, antiferromagnetic in PBE+D3, unlike the real metal) and fcc Pt (space group Fm-3m).", "Magnetism: undecided, since the lowest states are too close to rank with confidence. One has a net moment of 3.6 μB per formula unit, and the results here are for another, which is antiferromagnetic, with no net moment. Spins are opposed in 2/3 of the Gd–Gd pairs at 3.70 Å and in all at 3.75 Å. The spins form alternating (010) layers, 2.3 Å apart. The moments within atomic spheres, whose radii are about 0.4 of each atom's shortest bond and so grow with it, are Gd ±6.95 μB.", "This is the lowest state found from 13 collinear starts. On the structure relaxed from parallel spins, rougher runs with fewer k-points give the states these energies in meV per Gd, by the share of Gd–Gd pairs that are opposed: this order (2/3 at 3.71 Å, all at 3.76 Å and none at 5.57 Å), −1.1; all at 3.71 Å, none at 3.76 Å and none at 5.57 Å, −0.8; half at 3.71 Å, all at 3.76 Å and all at 5.57 Å, −0.4; 2/3 at 3.71 Å, half at 3.76 Å and none at 5.57 Å, −0.2; parallel, 0. With each relaxed and with the full k-points, this state lies 3.4 meV per Gd below parallel spins. The list leaves out further states, from +0.5 up.", "Band gap (PBE+D3): none, so it is a metal. The density of states at the Fermi level, averaged over about 0.1 eV, is 0.60 per eV per atom."]}, "run_times": {"this_calculation": ["PBE+D3 single point, 9 runs (8 atoms, spin-polarised): from 9 s (192 k-points, light settings) to 51 s (480 k-points) on 4 vCPUs, summing to 2.7 min.", "PBE+D3 single point, 9 runs (spin-polarised): from 7 s (16 atoms, 90 k-points, light settings) to 49 s (8 atoms, 480 k-points) on 16 vCPUs, summing to 2.2 min.", "PBE+D3 relaxation, 3 runs (8 atoms, spin-polarised): from 9 s (200 k-points, 6 steps) to 57 s (480 k-points, 4 steps) on 16 vCPUs, summing to 89 s.", "PBE+D3 single point with band energies (8 atoms, 480 k-points, bands at 240 k-points, spin-polarised): 34 s on 16 vCPUs (Intel Xeon).", "s-dftd3, D3 dispersion energies at several volumes (8 atoms): 1 s on 4 vCPUs (AMD EPYC).", "Together these used 79 vCPU-minutes."]}}